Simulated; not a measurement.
{"formula": "SrCaMgSbAs", "space_group": "Cmc2_1", "property": "Bader charges", "method": {"name": "r²SCAN+rVV10, with Bader's analysis of the density", "program": "our DFT code", "known_error": "In our tests on over 100 crystals, our DFT code's and VASP's mean charges of an element differed by 0.01 e in the median, and by about 0.3 e at most, in perchlorates, where our DFT code's match a calculation with all the electrons."}, "notes": ["A Bader charge is not an oxidation state: in a salt it's usually smaller, and in an alloy it also counts how the atoms share the space.", "Our own script averages the atoms' charges, and gives any maximum of the density on a bond between two like atoms of a non-metal or metalloid to those atoms.", "The values leave out spin–orbit coupling.", "The remaining notes are on the crystal's structure and ground state.", "The gap in r²SCAN+rVV10 is typically 20 to 30% too narrow, by our tests.", "With spin–orbit coupling a gap in r²SCAN+rVV10 is usually too narrow, so it needn't be nearer the real one than the gap without."], "structure": {"cell": {"a": 4.494, "b": 17.094, "c": 7.605}, "sites": [["Sr", "4a", 0, 0.2106, 0], ["Ca", "4a", 0, 0.0344, 0.3557], ["Mg", "4a", 0, 0.4036, 0.1879], ["Sb", "4a", 0, 0.4348, 0.5639], ["As", "4a", 0, 0.1676, 0.5975]], "relaxed_in": "r²SCAN+rVV10", "starting_structure": "a calculated one from the Open Quantum Materials Database"}, "values": {"mean_charges_e": {"Sr": 1.44, "Ca": 1.4, "Mg": 1.54, "Sb": -2.17, "As": -2.2}, "mean_basin_volumes_Å3": {"Sr": 21.9, "Ca": 15.1, "Mg": 7.4, "Sb": 52.4, "As": 49.3}}, "ground_state": {"method": "r²SCAN+rVV10", "program": "our DFT code", "energy_above_hull_meV_per_atom": 0, "magnetic_order": "none"}, "run_times": {"this_property": ["Our DFT code, r²SCAN+rVV10 single point with Bader charges (10 atoms, 160 k-points): 33 s on 4 vCPUs (AMD EPYC)."]}}